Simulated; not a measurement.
{"formula": "KSrCrCl6", "space_group": "P-31c", "property": "effective masses", "method": {"name": "r²SCAN+U+rVV10 without spin–orbit coupling or phonons, as the bare bands' conductivity masses, averaged over each edge's carriers at 300 K", "program": "The DFT code and BoltzTraP2 26.3.1"}, "notes": ["A carrier's mass is the harmonic mean over directions.", "The distance to the next band is the least at one k-point, among the states within 0.1 eV of the edge.", "A density-of-states mass is that of one band with both spins which would hold as many carriers.", "The moments are held in their order, which a real crystal may have lost at 300 K. Another order, even of nearly the same energy, can halve or double a heavy mass.", "These masses can depend strongly on the U, and with the same U two codes differed by a quarter in one of our tests. Real carriers in such a crystal may hop as small polarons, which are left out.", "Coordinates of k are in the reciprocal axes of the conventional cell.", "The remaining notes are on the crystal's structure and ground state.", "In our tests on five chlorides and bromides, the gap in r²SCAN with a U was up to 1.5 eV too narrow.", "r²SCAN+U+rVV10 can choose the wrong magnetic order, or give one to a crystal that really has none."], "caution": "Some of these results are doubtful; see the notes after them.", "values": {"electron_mass_mₑ": 34, "electron_masses_by_direction_mₑ": {"in the ab plane": 33, "along c": 35}, "electron_density_of_states_mass_mₑ": 15, "effective_density_of_conduction_states_at_300_K_per_cm3": 1.5e+21, "conduction_bottom_at": "near k = (0.54, −0.25, 0.43)", "distance_to_the_next_conduction_band_of_its_spin_eV": 0.0, "distance_to_the_conduction_bottom_of_the_other_spin_eV": 1.31, "hole_mass_mₑ": 8.3, "hole_masses_by_direction_mₑ": {"in the ab plane": 12, "along c": 5.2}, "hole_density_of_states_mass_mₑ": 10, "effective_density_of_valence_states_at_300_K_per_cm3": 8.2e+20, "valence_top_at": "near k = (0.54, −0.25, 0.43)", "distance_to_the_next_valence_band_of_its_spin_eV": 0.0, "distance_to_the_valence_top_of_the_other_spin_eV": 0.19}, "structure": {"cell": {"a": 6.984, "c": 12.174}, "sites": [["K", "2b", 0, 0, 0], ["Sr", "2c", "1/3", "2/3", 0.25], ["Cr", "2d", "2/3", "1/3", 0.25], ["Cl", "12i", 0.0553, 0.395, 0.6361]], "relaxed_in": "r²SCAN+U+rVV10 (U = 1 eV on Cr)", "starting_structure": "a calculated one from the Alexandria database"}, "ground_state": {"method": "r²SCAN+U+rVV10", "program": "dft", "energy_above_hull_meV_per_atom": 56, "magnetic_order": "ferromagnetic", "kind_of_order_is_decided_in_this_method": false}, "notes_on_the_results": {"notes": ["The remaining notes are on the crystal's structure and ground state.", "The magnetic order is undecided, since the lowest states are too close to rank with confidence."], "on_the_method": {"known_error": "We have no test on magnets or on bands as narrow as its electrons' and holes', whose masses depend strongly on the functional and the U, and whose real carriers often hop as small polarons."}}, "run_times": {"this_property": ["r²SCAN+U+rVV10 single point with band energies, 6 runs (18 atoms, 108 k-points, spin-polarised): from 14 s (bands at 2 k-points) to 90 s (bands at 320 k-points) on 16 vCPUs, summing to 5.5 min.", "BoltzTraP2, band interpolation and Boltzmann transport (18 atoms, 22 bands, 224 irreducible k-points): 8 s on 4 vCPUs (Intel Xeon).", "Together these used 88 vCPU-minutes."]}}